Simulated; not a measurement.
{"formula": "RbCaH3", "space_group": "Pm-3m", "property": "electronic permittivity and Born charges", "method": {"name": "HSE06 perturbation theory, with the ions held, on the structure from r²SCAN", "program": "dft", "known_error": "In our tests of HSE06 on 19 crystals without moments, the electronic permittivity was typically 2% from the measured one, and at worst 35% too low."}, "notes": ["The indices and the reflectance, at normal incidence, hold well below the gap and above the vibrations, and the polarisability is by Clausius and Mossotti's relation.", "Tensors have x along a and y in the plane of a and b, and a Born tensor is that of the atom at its site's listed position, with a row for each direction of the field.", "The structure's stability wasn't tested in HSE06.", "The remaining notes are on the crystal's structure and ground state.", "The gap in r²SCAN is typically 20 to 30% too narrow, by our tests."], "structure": {"cell": {"a": 4.515}, "sites": [["Rb", "1a", 0, 0, 0], ["Ca", "1b", 0.5, 0.5, 0.5], ["H", "3c", 0, 0.5, 0.5]], "relaxed_in": "r²SCAN", "starting_structure": "a measured one from the Crystallography Open Database"}, "values": {"electronic_permittivity": 2.95, "refractive_index": 1.72, "principal_refractive_indices": [1.716, 1.716, 1.716], "birefringence": 0.0, "reflectance_below_the_gap": 0.07, "electronic_polarisability_Å3_per_formula_unit": 8.64, "electronic_permittivity_tensor": [[2.95, 0, 0], [0, 2.95, 0], [0, 0, 2.95]], "born_charges_e": [{"site": "Rb", "mean": 1.11}, {"site": "Ca", "mean": 1.78}, {"site": "H", "mean": -0.96, "tensor": [[-1.14, 0, 0], [0, -0.87, 0], [0, 0, -0.87]]}]}, "ground_state": {"method": "r²SCAN", "program": "dft", "energy_above_hull_meV_per_atom": 9, "magnetic_order": "none"}, "run_times": {"this_property": ["HSE06 single point (5 atoms, 32 k-points): 6 s on 16 vCPUs (Intel Xeon).", "HSE06 DFPT permittivity and Born charges with their ground state (5 atoms, 32 k-points, further k-points of its own for the field's response): 6 s on 16 vCPUs (AMD EPYC).", "Together these used 3.2 vCPU-minutes."]}}